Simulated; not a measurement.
{"formula": "YF3", "space_group": "Pnma", "property": "relaxed structure and ground state", "method": {"name": "PBEsol", "program": "dft", "in_general": "The crystal is relaxed with density functional theory in a plane-wave PAW code, using PBEsol, a GGA functional, with spin. DFT starts from a learned potential's guess (PET-MAD or PET-OMat) where that lies near the starting structure, and from the starting structure too where the guess goes far. A few collinear magnetic orders are tried wherever a moment survives, and the relaxation keeps the starting symmetry unless such an order lowers it. All this is at 0 K, for perfectly ordered crystals, without zero-point energy, spin–orbit coupling, a Hubbard U or long-range dispersion forces."}, "values": {"volume_Å3_per_atom": 11.83, "density_g_per_cm3": 5.12, "formation_energy_eV_per_atom": -4.157, "band_gap_eV": 7.88, "least_direct_gap_eV": 7.88, "magnetic_order": "none"}, "structure": {"cell": {"a": 6.33, "b": 6.84, "c": 4.37}, "sites": [["Y", "4c", 0.1309, 0.25, 0.0613], ["F", "4c", 0.4769, 0.25, 0.9105], ["F", "8d", 0.1651, 0.5631, 0.8779]], "relaxed_in": "PBEsol", "starting_structure": "a measured one from the Crystallography Open Database", "before_relaxation": {"space_group": "Pnma", "cell": {"a": 6.353, "b": 6.85, "c": 4.393}, "sites": [["Y", "4c", 0.134, 0.25, 0.059], ["F", "4c", 0.472, 0.25, 0.899], ["F", "8d", 0.165, 0.56, 0.863]]}}, "measured": ["Measured at an unlisted temperature: a = 6.353 Å, b = 6.850 Å and c = 4.393 Å (Zalkin and Templeton, Journal of the American Chemical Society 75, 2453, 1953; COD 4124705). The relaxed volume is 1.0% smaller. In the measured cell, the relaxed fractional coordinates put every atom within 0.07 Å of its measured place."], "notes_on_the_results": {"notes": ["Relaxed YF₃: space group Pnma, 16 atoms in the primitive cell, 11.83 Å³ per atom, 5.12 g/cm³", "Neighbours: Y has 9 F at 2.28 to 2.51 Å. F1 has 3 Y (1 at 2.28, 1 at 2.29 and 1 at 2.51 Å). F2 has 3 Y (2 at 2.28 and 1 at 2.30 Å). The shortest Y–Y distance is 3.57 Å.", "Formation energy: −4.157 eV per atom, from hcp Y (space group P6_3/mmc) and F₂ molecules.", "Magnetism: no moments survive from a start with parallel spins.", "Band gap (PBEsol): 7.88 eV, direct, at the zone-boundary point k = (0, 0, 0.5). Here k is in the reciprocal axes of the conventional cell."]}, "run_times": {"this_calculation": ["PBEsol single point, 2 runs (16 atoms): 12 s (192 k-points) and 14 s (48 k-points, spin-polarised) on 4 vCPUs (Intel Xeon).", "PBEsol relaxation (16 atoms, 48 k-points, 5 steps): 12 s on 4 vCPUs (Intel Xeon).", "PBEsol single point with band energies, 3 runs (16 atoms, 48 k-points): from 10 s (bands at 26 k-points) to 22 s (bands at 87 k-points) on 4 vCPUs (Intel Xeon), summing to 43 s.", "Together these used 5.4 vCPU-minutes."]}}